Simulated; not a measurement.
{"step": "AlH2(Me-amd)* → AlH2* + Me-amd*", "abbreviations": {"Me-amd": "N,N'-dimethylacetamidinate, C4H9N2"}, "face": "Co(0001)", "about": "Part of a network of reactions for the thermal atomic layer deposition of Co on itself. The slab was cut from the crystal at rev-vdW-DF2's lattice (a = 2.478, c = 4.003 Å), and is 6.0 Å thick, with its lowest 50% of atoms held. It's a magnet in rev-vdW-DF2, with up to 1.7 μB on an atom, and the learned potentials that proposed its structures take no spin. In rev-vdW-DF2's tests of this slab with Cl, CO and an adatom, a finer k-mesh than the energies' moved an energy of adsorption by up to 0.02 eV (1.2%), a wider cell (where the site was the same) by 0.01 eV (0.7%), and more held layers by 0.02 eV (0.9%), where the percentages are of those energies' mean size. r²SCAN+rVV10 makes the clean slab a stronger magnet than rev-vdW-DF2 does (1.80 μB an atom against 1.67), and can stand apart on it: counted from CH₄ and H₂, it puts a C atom 0.67 eV higher, against at most 0.13 on the pure metals without spin.", "method": "Plane-wave PAW DFT in our DFT code. rev-vdW-DF2 made the structures and vibrations, from starts that learned potentials proposed, and r²SCAN+rVV10, optB88-vdW and RPBE are single points on those structures. optB88-vdW is close kin to rev-vdW-DF2, so their agreement shows little, and RPBE has no dispersion, so it binds large fragments too weakly. A star marks what is adsorbed. Each fragment is alone in its cell on a clean face, where a film that grows is crowded and rough. Energies are electronic, with no zero-point energy unless they say so. The slab is Co64, with its lowest 32 atoms held, in a cell of 0.85 nm² by 22.5 Å, with a dipole correction. Its k-mesh is 2×2 shifted for structures and 3×3 shifted for energies, which are extrapolated from a Gaussian smearing of 0.2 eV. Each energy had a search for lower electronic states. rev-vdW-DF2's also tested for a magnet, and the other methods have spin only where it found one. Wavenumbers are with the slab held still, so by the reduced mass the stretch of a bond to one of its atoms is too low, by up to about half where that atom is much the lighter. Reactants and products are each at their lowest found, and apart, from runs that aren't among those timed here. Free molecules and solids were relaxed in rev-vdW-DF2 too, in cells and meshes of their own, and each method has one cutoff for them and the slab. Atoms count as bonded within 1.22 times the sum of their covalent radii plus 0.1 Å, and hollows of different stacking aren't told apart.", "search": "The learned potential PET-MAD began 64 scans, and refined the lowest. Another learned potential climbed from 32 copies of the lowest tops. DFT tried 2 of the lowest paths, and a lower one may exist. Moves between sites and conformers are taken to be faster than the step. One calculator jumped between all these structures, which is the likely cause of any warning on its trajectory's energy.", "known_errors": ["Against 15 barriers of small molecules on Ru, Rh, Ir and NiAl, derived from measurements (three are those of functionals that match molecular beams, one of them RPBE), the mean absolute error was 0.41 eV (46% of the mean size) in rev-vdW-DF2, 0.50 (55%) in r²SCAN+rVV10, 0.35 (39%) in optB88-vdW and 0.16 (18%) in RPBE. On average rev-vdW-DF2 put the 7 from the gas 0.56 eV (77%) too low, the 5 splittings on the surface 0.29 eV (31%) too low and the 3 recombinations 0.28 eV (22%) too high. In rev-vdW-DF2, 29 differences between them of over 0.2 eV (0.87 on average) were 58% off, and 86% had the right sign. So rev-vdW-DF2 missed our pass mark (0.2 eV and 25%, with differences under 50% off and 85% right in sign). RPBE met it. Trends between faces are barely tested. No measured case had a halogen, a precursor or a large ligand, or was on Mo or a silicide.", "In all 26 whole reactions that were checked against tabulated enthalpies (of metal halides, carbonyls and RuO₄), all four methods put the way from the gaseous precursor to the film too far uphill, by a mean 1.6 to 1.9 eV a molecule (47% to 57% of the mean size). Their spread doesn't show this error, and how it's shared among the steps is unknown.", "A random 162 steps were searched again on PET-MAD alone, about three times as hard and from another seed. In rev-vdW-DF2 its top was over 0.1 eV lower (about 14% of a typical barrier) in 24, and that much higher in 11. Only 10 of the lower ones were converged saddles that lead to the products, and those were at most 0.5 eV lower.", "As a test of the program alone, VASP made r²SCAN+rVV10 single points on the same structures for 1099 steps of smaller fragments without spin. Its barriers differed from our DFT code's by a mean 0.004 eV (0.6% of their mean size), and by at most 0.03."], "outcome": "On the lowest proposed path DFT couldn't converge this step's saddle, so the barrier is only an estimate, which may be too high or too low. The top is no stationary point: DFT relaxed it with its reacting coordinates held where PET-MAD's path was highest, and with springs on any other bond within the adsorbate that was about to part. Its distances from the slab were held too, as a first relaxation slid away from that point or was otherwise unsound. ", "in_rev-vdW-DF2": {"apart": {"AlH2(Me-amd)*": "Al to 3 Co; N to 1 Co (×2); H to 1 Co", "Me-amd*": "N to 2 Co; N to 1 Co"}, "at_the_top": {"bonds_to_the_slab_Å": {"Al1–Co(s)": [2.26, 2.31, 2.66, 2.93], "N6–Co(s)": [1.92], "C7–Co(s)": [2.15], "N12–Co(s)": [1.94, 1.97], "H17–Co(s)": [1.57], "H18–Co(s)": [1.57]}, "own_bonds_Å": {"C2–N6": 1.46, "N6–C7": 1.38, "C7–C8": 1.51, "C7–N12": 1.39, "N12–C13": 1.47, "Al1–H17": 1.89, "Al1–H18": 1.89}, "bader_charge_e": -0.18, "bader_charges_e": {"C2": 0.3, "N6": -1.08, "C7": 0.72, "C8": 0.02, "N12": -1.07, "C13": 0.29}, "work_function_eV": {"clean": 5.21, "with_it": 3.74}, "d_band_centre_of_the_bonded_atoms_when_clean_eV": -1.39, "moment_of_the_cell_μB": {"clean": 106.89, "with_it": 104.5}, "largest_move_of_a_slab_atom_Å": 0.23, "wavenumbers_cm-1": "169i 57 79 98 113 121 125 187 235 241 244 262 287 293 319 348 370 436 444 483 509 577 580 756 925 986 1007 1066 1069 1077 1092 1121 1274 1285 1348 1387 1388 1402 1408 1419 1423 1437 1454 1525 1547 2822 2863 2906 2927 2929 2985 2997 3016 3048"}}, "notes": ["AlH2* has no energy, as it relaxed to AlH* + H*.", "Past the top further bonds part, to give Al* + Me-amd* + 2 H*, so the path doesn't end at the equation's products, and any backward rate follows only from detailed balance.", "No barrier was sought between the gas and its adsorbed state."], "doubts": ["Some of these results are doubtful; see the notes after them."], "notes_on_the_results": {"doubts": ["The top changes the cell's moment by -2.4 μB in rev-vdW-DF2, but by +0.0 in r²SCAN+rVV10, so their magnetic states may differ."]}, "run_times": ["a search for a fragment's poses with the learned potential PET-MAD (82 atoms): 864 s on 16 vCPUs (Intel Xeon).", "a search for a step's saddles with the learned potential PET-MAD (82 atoms): 2,728 s on 16 vCPUs (AMD EPYC).", "rev-vdW-DF2 search for a saddle and its ends in our DFT code, with the learned potential PET-MAD choosing the steps (82 atoms): 5,965 s on 16 vCPUs (AMD EPYC).", "rev-vdW-DF2 relaxation of a slab in our DFT code (64 atoms): 82 s on 16 vCPUs (Intel Xeon).", "rev-vdW-DF2 single point on a slab in our DFT code, with a search for lower electronic states, 3 runs (64 to 82 atoms): 138 to 342 s each on 16 vCPUs (Intel Xeon).", "r²SCAN+rVV10 single point on a slab in our DFT code, with a search for lower electronic states, 2 runs (64 to 82 atoms): 241 to 841 s each on 16 vCPUs (AMD EPYC, Intel Xeon).", "optB88-vdW single point on a slab in our DFT code, with a search for lower electronic states, 2 runs (64 to 82 atoms): 277 to 363 s each on 16 vCPUs (Intel Xeon).", "RPBE single point on a slab in our DFT code, with a search for lower electronic states, 2 runs (64 to 82 atoms): 124 to 593 s each on 16 vCPUs (AMD EPYC, Intel Xeon).", "searches for saddles and their ends with a learned potential, and not DFT (82 atoms): 34 s on one shared H100.", "rev-vdW-DF2 relaxation of a held top in our DFT code, with the learned potential PET-MAD choosing the steps (82 atoms): 527 s on 16 vCPUs (Intel Xeon).", "rev-vdW-DF2 force constants of an adsorbate by finite differences in our DFT code, 3 runs (82 atoms): 721 to 2,462 s each on 16 vCPUs (AMD EPYC, Intel Xeon)."]}